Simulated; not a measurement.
{"formula": "Ag4In5Ga2", "space_group": "P-1", "property": "Bader charges", "method": {"name": "r²SCAN, with Bader's analysis of the density", "program": "our DFT code", "known_error": "In our tests on over 100 crystals, our DFT code's and VASP's mean charges of an element differed by 0.01 e in the median, and by about 0.3 e at most, in perchlorates, where our DFT code's match a calculation with all the electrons."}, "notes": ["Sites are numbered by element in the order of the structure's list, and are given only where an element's atoms differ by 0.05 e or more.", "A Bader charge is not an oxidation state: in a salt it's usually smaller, and in an alloy it also counts how the atoms share the space.", "Our own script averages the atoms' charges, and gives any maximum of the density on a bond between two like atoms of a non-metal or metalloid to those atoms.", "Electrons between the atoms, as in an electride, count as an atom's unless the density has a maximum there."], "values": {"mean_charges_e": {"Ag": -0.29, "In": 0.18, "Ga": 0.12}, "charges_of_unlike_sites_e": {"In1": 0.1, "In2": 0.15, "In3": 0.25}, "mean_basin_volumes_Å3": {"Ag": 20.5, "In": 22.9, "Ga": 17.6}}, "structure": {"cell": {"a": 3.028, "b": 8.853, "c": 9.044, "alpha": 103.08, "beta": 90.51, "gamma": 100.42}, "sites": [["Ag", "2i", 0.3445, 0.7028, 0.8697], ["Ag", "2i", 0.3685, 0.7478, 0.4272], ["In", "1a", 0, 0, 0], ["In", "2i", -0.0021, 0.9741, 0.667], ["In", "2i", 0.1887, 0.3493, 0.8629], ["Ga", "2i", 0.2117, 0.4088, 0.384]], "relaxed_in": "r²SCAN", "starting_structure": "a calculated one from the Alexandria database"}, "ground_state": {"method": "r²SCAN", "program": "our DFT code", "energy_above_hull_meV_per_atom": 74, "magnetic_order": "none"}, "run_times": {"this_property": ["Our DFT code, r²SCAN single point with Bader charges (11 atoms, 400 k-points): 31 s on 16 vCPUs (AMD EPYC)."]}}